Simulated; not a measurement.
{"formula": "NaCuTiS3", "space_group": "Pnma", "property": "point defect", "of": {"defect": "Mn on Cu's site"}, "method": {"name": "HSE06 supercell at one k-point, with the atoms held where r²SCAN left them after a search in PBEsol, and corrected for its size", "program": "VASP 6.6.1, with our DFT code for the band gap and the permittivities, our DFT code for the step to the valence-band top, and pydefect 0.10.1 for the correction", "known_error": "Twelve levels of V to Ni in five semiconductors, none an oxide or halide, lay 0.2 eV too near the valence band on average and up to 0.75. Any check of this hybrid's levels against measurement, here or in the notes, used r²SCAN's step from the supercell's highest filled level to the valence-band top. None was repeated with the hybrid's own step, which is used here. That step is calculated in our DFT code, and is taken to be the same in VASP."}, "notes": ["Charges from +4 to 0 were calculated, in a supercell of 72 atoms whose images lie 9.6 Å apart. There, at one mean-value k-point, away from Γ, VASP relaxed 27 defect structures with PBEsol, and then, with r²SCAN, the best at each charge that the defect held. A relaxation stops, often at its first step in the second functional, once it is predicted to gain under 4 meV more in the first or 8 meV in the second, and that gain is counted. One that runs out of steps may have up to 50 meV left. The size correction (after Kumagai and Oba) uses a static permittivity of 10 to 74 by axis, from our DFT code's perturbation theory with r²SCAN. That functional gives this crystal a direct gap of only 0.29 eV, so the permittivity is a rough one, from a coarse k-mesh that avoids the points of high symmetry.", "Only the nearest neighbours are listed, so longer bonds may be left out.", "The remaining notes are on the crystal's structure and ground state.", "r²SCAN puts Cu's and Ag's filled d levels too high, so such a compound's gap is typically 0.6 to 1.1 eV too narrow, and can close."], "caution": "Some of these results are doubtful; see the notes after them.", "values": {"host_band_gap_eV": 0.96, "stable_charges": [1, 0], "further_charges_may_be_stable": true, "transition_levels": [{"charges": "+1/0", "above_valence_band_eV": 0.58, "below_conduction_band_eV": 0.38}]}, "structure": {"cell": {"a": 12.886, "b": 3.572, "c": 9.587}, "sites": [["Na", "4c", 0.234, 0.25, 0.0421], ["Cu", "4c", 0.4885, 0.25, 0.5947], ["Ti", "4c", 0.0116, 0.25, 0.3258], ["S", "4c", 0.0948, 0.25, 0.5653], ["S", "4c", 0.3665, 0.25, 0.761], ["S", "4c", 0.401, 0.25, 0.3728]], "relaxed_in": "r²SCAN", "starting_structure": "a calculated one from the Materials Project"}, "ground_state": {"method": "r²SCAN", "program": "our DFT code", "energy_above_hull_meV_per_atom": 0, "magnetic_order": "none"}, "notes_on_the_results": {"notes": ["VASP then ran HSE06 on two of the defect's structures and on the perfect cell, with the atoms held. Those are the states that were stable in r²SCAN or might become so, with any other spin that lay lowest in PBEsol but that neither of the two could hold, and the hybrid hasn't tested any other charge. The valence-band top is the perfect cell's highest level, moved by HSE06's own step from its k-point to the true top, and the gap of 1.0 eV is HSE06's by our DFT code. The step from the perfect cell's highest filled level to the valence-band top is 0.25 eV, by two HSE06 runs in our DFT code on r²SCAN's structures: the perfect supercell at its one k-point, and the crystal's own cell on a k-mesh. Having only one k-point shifts that level, usually downwards through the exact exchange, and counting the step from it cancels that error.", "As the Fermi level rises through the gap, the defect's charge goes from +1 to 0. (+1/0) lies 0.58 eV above the valence-band top and 0.38 eV below the conduction-band bottom. No negative state was found to be stable in the gap.", "Counting from the valence-band top, the study from r²SCAN's energies, in the same gap, has (+1/0) at 0.73 eV.", "At a charge of +1, with five unpaired electrons and 91% of the atoms' spin on one Mn, it has 4 S at 2.31 to 2.38 Å and 2 Cu at 2.61 Å, where Cu had 4 S at 2.24 to 2.41 Å and 2 Cu at 2.56 Å. At a charge of 0, with four unpaired electrons and 78% of the atoms' spin on one Mn, it has 4 S at 2.33 to 2.41 Å and 2 Cu at 2.62 Å, where Cu had 4 S at 2.24 to 2.41 Å and 2 Cu at 2.56 Å.", "Where Mn has a partly filled d or f shell, its levels are less sure, since its structures and spins come from semilocal functionals, and a hybrid too can misplace such a shell. No run was made at a negative charge, since the search stops where PBEsol shows no level of the defect's own for more electrons, so such a state isn't ruled out."]}, "run_times": {"this_property": ["Our DFT code, r²SCAN single point (24 atoms, 20 k-points): 12 s on 4 vCPUs (AMD EPYC).", "Our DFT code, HSE06 single point with band energies, 2 runs (24 atoms, 48 k-points): 2.6 min (bands at 1 k-point) and 3.3 min (bands at 5 k-points) on 32 vCPUs (AMD EPYC).", "Our DFT code, HSE06 single point (24 atoms, 48 k-points): 2.5 min on 32 vCPUs (AMD EPYC).", "Our DFT code, r²SCAN single point with band energies (24 atoms, 48 k-points, bands at 4 k-points): 13 s on 4 vCPUs (AMD EPYC).", "Our DFT code, r²SCAN DFPT permittivity and Born charges with their ground state (24 atoms, 24 k-points): 6.5 min on 16 vCPUs (AMD EPYC).", "Our DFT code, r²SCAN DFPT Γ-point phonons with their ground state (24 atoms, 24 k-points): 51 min on 16 vCPUs (AMD EPYC).", "pydefect, finite-size charge corrections, 23 runs: 2 to 4 s each on 4 vCPUs, summing to 66 s.", "Our DFT code, HSE06 single point of the perfect supercell for the step to the valence-band top (72 atoms, 1 k-point): 56 s on 16 vCPUs (Intel Xeon).", "Our DFT code, HSE06 single point with band edges for the step to the valence-band top (24 atoms, 42 k-points): 1.8 min on 16 vCPUs (Intel Xeon).", "Its runs, timed or not, include those on the perfect crystal, and the semilocal search for the defect's structures."]}}